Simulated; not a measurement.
{"formula": "CuNi(SO4)2", "space_group": "P2_1/c", "property": "relaxed structure and formation energy", "method": {"name": "r²SCAN+U (U = 2.4 eV on Ni)", "program": "dft", "known_error": "On oxides and halides with a U in our tests, it missed measured formation enthalpies by 0.03 eV per atom and volumes by 1% on average. Its competing phases and elements may have used any of our builds. Put on one zero, their energies agreed within 0.13 meV per atom in nine of ten, but about one magnetic run in fifty ended in another state."}, "notes": ["A learned potential took the relaxation's first steps, and DFT finished it. No distortion of lower symmetry was looked for, except any that an order of spins or orbitals brings, so the crystal may be unstable against one.", "The hull is built from a list of measured and predicted phases of these elements, in the same method. Most of those were relaxed by a learned potential and then loosely by DFT, which in a few left the potential's cell as it was.", "The energies of the metals with a U, and of O₂, F₂ and Cl₂, each have a shift that is fitted to measured formation enthalpies.", "A label such as O1 counts that element's sites, in the structure's order.", "Through its 6 O, Cu shares edges with 2 Ni, and corners with 6 S. Through its 6 O, Ni shares edges with 2 Cu, and corners with 6 S. Through its 4 O, S shares corners with 3 Cu and 3 Ni.", "The formation energy is relative to fcc Cu, Ni's fitted energy, orthorhombic S₈ and O₂'s fitted energy.", "Our list of phases has no other structure of this formula, so none was compared.", "r²SCAN binds monovalent Cu in oxides too weakly against divalent Cu and the metal, by about 0.1 eV for each Cu atom in our test against measurement. So it makes Cu₂O unstable against CuO and Cu, though the real one is stable.", "r²SCAN+U can choose the wrong magnetic order, or give one to a crystal that really has none."], "caution": "Some of these results are doubtful; see the notes after them.", "structure": {"cell": {"a": 4.83, "b": 8.42, "c": 7.864, "beta": 122.19}, "sites": [["Cu", "2a", 0, 0, 0], ["Ni", "2d", 0.5, 0, 0.5], ["S", "4e", 0.19, 0.1821, 0.7264], ["O", "4e", 0.1233, 0.6378, 0.9514], ["O", "4e", 0.1892, 0.1379, 0.2443], ["O", "4e", 0.2421, 0.119, 0.9158], ["O", "4e", 0.4665, 0.1333, 0.7095]], "relaxed_in": "r²SCAN+U (U = 2.4 eV on Ni)", "before_relaxation": {"source": "a guess, made by putting other elements into another crystal's structure, and relaxing or resizing it with learned potentials", "space_group": "P2_1/c", "cell": {"a": 4.861, "b": 8.398, "c": 7.876, "beta": 121.8}, "sites": [["Cu", "2a", 0, 0, 0], ["Ni", "2d", 0.5, 0, 0.5], ["S", "4e", 0.1822, 0.183, 0.723], ["O", "4e", 0.1324, 0.6438, 0.9525], ["O", "4e", 0.1928, 0.1365, 0.2425], ["O", "4e", 0.2307, 0.1227, 0.9118], ["O", "4e", 0.4487, 0.1263, 0.704]]}}, "values": {"formation_energy_eV_per_atom": -1.429, "energy_above_hull_meV_per_atom": 0, "band_gap_eV": 1.61, "gap_is_direct": false, "least_direct_gap_eV": 1.64, "density_g_per_cm3": 3.86, "volume_Å3_per_atom": 11.28, "magnetic_order": "antiferromagnetic", "kind_of_order_is_decided_in_this_method": true, "net_moment_μB_per_formula_unit": 0.0, "dimensions_of_bonding": 3, "is_polar": false, "nearest_neighbours_Å": {"S–O": 1.46, "Cu–O": 1.91, "Ni–O": 2.02}, "neighbours": {"Cu": "6 O (2 at 1.91, 2 at 2.00 and 2 at 2.62 Å)", "Ni": "6 O (2 at 2.02, 2 at 2.07 and 2 at 2.10 Å) [NiO₆ octahedron, angles 82 to 98°]", "S": "4 O (1 at 1.46, 2 at 1.47 and 1 at 1.52 Å)", "O1": "1 S at 1.46 Å and 1 Ni at 2.02 Å (S–O–Ni 134°)", "O2": "1 S at 1.52 Å, 1 Cu at 2.00 Å and 1 Ni at 2.10 Å", "O3": "1 S at 1.47 Å and 1 Cu at 1.91 Å (S–O–Cu 137°)", "O4": "1 S at 1.47 Å, 1 Ni at 2.07 Å (S–O–Ni 133°) and 1 Cu at 2.62 Å"}, "shortest_distances_of_other_pairs_Å": {"Cu–Ni": 3.34}, "lowest_mixture_of_other_formulas": [{"formula": "CuSO4", "space_group": "Pnma", "share_of_atoms": 0.5, "formation_energy_eV_per_atom": -1.318, "structure_is_from": "the Materials Project"}, {"formula": "NiSO4", "space_group": "Cmcm", "share_of_atoms": 0.5, "formation_energy_eV_per_atom": -1.521, "structure_is_from": "the Materials Project"}], "energy_above_that_mixture_meV_per_atom": -10}, "notes_on_the_results": {"notes": ["The relaxed crystal is itself among the listed phases, one built by analogy with a form of CuMgS₂O₈.", "Occupations of the d shells' natural orbitals, out of 1 for each spin, with U = 2.4 eV on Ni: Ni, majority 1.00 × 3, 0.99 × 2 and minority 1.00 × 3, 0.12, 0.11.", "The band gap is indirect, from the zone-boundary point k = (0.5, 0, −0.5) to the zone-boundary point k = (0, 0.5, 0.5). The least direct gap lies at the zone-boundary point k = (0.5, 0.5, −0.5). Here k is in the reciprocal axes of the conventional cell.", "The crystal has moments on Cu, which has no U, and in our tests on such compounds the gap in r²SCAN+U was typically a third of HSE06's."]}, "run_times": {"relaxation_and_ground_state": ["The learned potential PET-OMat, first guess at the structure, which DFT may not use (24 atoms): 13 s on 4 vCPUs (AMD EPYC).", "r²SCAN+U single point, 6 runs (24 atoms): from 17 s (36 k-points, light settings) to 30 s (40 k-points, spin-polarised, light settings) on 4 vCPUs (AMD EPYC), summing to 2.6 min.", "r²SCAN+U single point, 21 runs (spin-polarised): from 7 s (24 atoms, 36 k-points, light settings) to 42 s (24 atoms, 144 k-points) on 16 vCPUs (AMD EPYC), summing to 8.0 min.", "r²SCAN+U relaxation (24 atoms, 36 k-points, spin-polarised, 7 steps): 29 s on 16 vCPUs (AMD EPYC).", "r²SCAN+U single point with band energies, 2 runs (24 atoms, 144 k-points, spin-polarised): 39 s (bands at 24 k-points) and 86 s (bands at 100 k-points) on 16 vCPUs (AMD EPYC).", "Together these used 3.0 vCPU-hours."]}}